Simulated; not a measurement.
{"property": "hyperfine couplings of a paramagnetic defect, as ESR and ENDOR would see them", "host": "rutile GeO₂", "formula": "GeO2", "defect": "a vacancy of Ge", "symbol": "v_Ge", "charge": 0, "spin_S": "1", "method": "Every coupling is calculated by DFT, and not measured, in the plane-wave PAW program VASP 6.6.1 (a patched build), with the tensors as in Szász, Hornos, Marsman and Gali (Phys. Rev. B 88, 075202). Each is under its method's name: the screened hybrid HSE06; DD-PBE0, an unscreened hybrid with a share of 1/ε∞ = 0.249 of exact exchange (with ε∞ from r²SCAN in our DFT code); the meta-GGA r²SCAN; or the GGA PBEsol. With less exact exchange a trapped carrier tends to spread further. The cell has 144 sites, on r²SCAN's lattice from our DFT code, with the Γ point alone, a cutoff of 400 eV and the PAW files Ge_d_GW and O. The starting structure and the spin came from an earlier search over sites, shapes and spins, in r²SCAN and HSE06 in our DFT code. HSE06 relaxed it at that spin, aiming at forces under 0.05 eV/Å. Each method was then made self-consistent at that one structure and spin, from HSE06's orbitals. The contact term includes VASP's perturbative term for the core's polarisation at O, which VASP finds with a GGA's potential in every method. It leaves out the frozen core's polarisation at Ge. The calculation is scalar-relativistic, with no spin–orbit coupling, and so has no g shift and no orbital term. It has no vibrations either. Nuclear spins, moments and abundances are from EasySpin's table, after Stone (IAEA INDC(NDS)-0658 and 0650).", "lab_check": "For nuclei other than transition-metal guests' own, the method passed its check against 73 measured couplings of 45 centres: HSE06's median error in a coupling's size was 7%, with 65 within 30%. DD-PBE0's was 7%, r²SCAN's 10% and PBEsol's 19%. HSE06's median error in 16 measured quadrupole couplings' sizes was 8%, and 58 of 71 centres had the point group of their source's model. Signs weren't checked, and many of the measured values were read from abstracts or from others' tables. Another 8 measured centres have no finished calculation.", "known_error": "In tests in HSE06 on a few centres, the largest coupling of the atom with the most spin changed by up to 7% in a cell twice as large (5 centres, in SiC, AlN, Si₃N₄ and HfO₂), by up to 3% with a higher cutoff and finer grids (9 centres), and by under 1% when relaxed further (10). In the first two of those tests, weaker couplings changed by up to 11% and 6%. All of those were at the Γ point. For five more centres in smaller cells of InGaZnO₄, In₂O₃ and ZnO, three of them at a mean-value point, the higher cutoff and finer grids changed none by over 4%. In narrower gaps the spin reaches further, and the errors are larger: for Se⁺ in Si, in PBEsol, 512 sites on a mesh changed the nearest Si's coupling by about 20%, and a weaker one by over a factor of two. Each PAW file was tested on a few small radicals or free ions, against all-electron X2C in PySCF in the same functional, with the coupling's operator by our own code. Each isotope below has VASP's error in a for the worst test with s-like spin, and for the worst with pure p or d spin, whose a comes from polarisation alone, where there was such a test. Those errors are percentages of the all-electron HSE06 value, and a positive one lies on the side away from zero. With p or d spin, much of r²SCAN's and PBEsol's difference from HSE06 in a is this error in the core's treatment, so b and the atoms' spins compare the functionals more fairly. The field gradients weren't tested in that way. Quadrupole couplings of B, Zn, Ga, Ge and In may be somewhat off. Searching 61 defects again, with three times the random moves, found a lower state at 7 of their 183 stable charges (4%).", "definitions": "Couplings are for H = S·A·I, with the state's whole spin S, and include the sign of the isotope's magnetic moment. The isotropic part a is the contact term. The axial part b is half of the dipolar principal value of largest size, so an axial tensor has a + 2b along its axis and a − b across it. At g = 2, 28.0 MHz splits a line by 1 mT. Vzz is the electric field gradient's principal value of largest size, and η is |Vxx − Vyy|/|Vzz|. In the methods other than HSE06, b and Vzz are from the principal values whose axes lie nearest to HSE06's. An atom's spin is the net spin, in electrons, of all the space that is nearer to it than to any other atom, so a vacancy's is shared among its neighbours. The parts by angular momentum are those within its PAW sphere, which misses much of a diffuse orbital and can take in some of a neighbour's. Places are in Å from the defect's middle. They and the axes are in the Cartesian frame of the primitive cell below. A small v is a vacancy.", "notes": ["The search met a lower state, at this charge or another, in which the host had rearranged further or another defect had formed. That state wasn't taken as a start.", "The search left doubts about this state, such as whether the rearranged host holds its carrier as much as the defect does, or whether it's the lowest.", "Another state, with S = 0, was relaxed too, and in HSE06 lies 0.07 eV above this one, which is too close to tell which is the ground state."], "structure_in_HSE06": {"in_words": "One O lies 0.86 Å from a 6-fold site of Ge, with 1 O at 1.23 Å. A 3-fold site of O is empty, 1.65 Å from the O. A host's atom between the sites, with an empty site beside it, has sometimes just swung aside, with its bonds whole.", "atoms_as_element_x_y_z_spin": ["O -0.13 0.13 -0.81 1.21", "O 0.16 -0.16 -1.97 0.49", "Ge -0.90 0.90 2.34 0.00", "O 0.69 2.17 -0.63 0.08", "O -2.17 -0.69 -0.63 0.08", "Ge 1.70 -1.70 0.80 0.00", "O -1.55 1.55 0.88 0.00", "O -1.60 1.60 -2.16 0.02", "O 0.61 -2.28 2.17 0.00", "O 2.28 -0.61 2.17 0.00", "O 2.34 -0.68 -0.61 0.01", "O 0.68 -2.34 -0.61 0.01"]}, "spin_on_all_atoms_by_element": {"HSE06": {"Ge": 0.02, "O": 1.98}, "DD-PBE0": {"Ge": 0.02, "O": 1.98}, "r²SCAN": {"Ge": 0.02, "O": 1.98}, "PBEsol": {"Ge": 0.04, "O": 1.97}}, "isotopes": {"¹⁷O": {"I": "5/2", "γ/2π_MHz/T": -5.774, "Q_barn": -0.0256, "natural_abundance_percent": 0.038, "tests_on_radicals": {"with s-like spin": {"all_electron_a_in_HSE06_MHz": -275, "VASP's_error_percent": {"HSE06": 3, "r²SCAN": 15, "PBEsol": 6}}, "with pure p spin": {"all_electron_a_in_HSE06_MHz": -58.8, "VASP's_error_percent": {"HSE06": 5, "r²SCAN": 69, "PBEsol": 19}}, "VASP's_error_in_b_in_HSE06_percent": 2}}, "⁷³Ge": {"I": "9/2", "γ/2π_MHz/T": -1.49, "Q_barn": -0.19, "natural_abundance_percent": 7.73, "tests_on_radicals": {"with s-like spin": {"all_electron_a_in_HSE06_MHz": -209, "VASP's_error_percent": {"HSE06": -3, "r²SCAN": -4, "PBEsol": 0}}, "with pure p spin": {"all_electron_a_in_HSE06_MHz": -60.2, "VASP's_error_percent": {"HSE06": -12, "r²SCAN": -18, "PBEsol": 1}}, "VASP's_error_in_b_in_HSE06_percent": -1}}}, "about_the_shells": "No symmetry was imposed on the runs. The approximate point group has those of the crystal's operations that keep the nearby atoms within 0.07 Å (0.2 Å in a flexible network, if its bonds match), and the main spins and their couplings within 15%, in HSE06 or on a mesh if one was run. Spins and tensors are averaged over it, since the supercell and its k-point often have less symmetry than the defect. Where they split like nuclei by more than that, the group found is too low. A shell is the nuclei of one element that lie about as far from the defect's middle and whose principal values match within about 5% of the largest, by symmetry or by chance. Its values are their mean, and its place, neighbours and axis are those of one of them. Only the defect's own atoms, those with the most spin and the most strongly coupled are given, and none that lies nearly as close to the defect's image in the next cell. The values are for one frozen structure, whose spin can be gathered on fewer atoms than ESR finds. A real centre that hops or tunnels between like distortions shows their average, and one on another of the host's sites may differ.", "approximate_point_group": "Cs", "shells": [{"nucleus": "¹⁷O", "count": 1, "role": "the defect's own and the one with the most spin in HSE06", "place_Å": "-0.13 0.13 -0.81", "neighbours": "1 O at 1.23 Å", "spin_on_each_atom": {"HSE06": 1.208, "DD-PBE0": 1.209, "r²SCAN": 1.147, "PBEsol": 1.073}, "spin_in_its_sphere_in_HSE06": {"s": 0.02, "p": 1.058}, "isotropic_a_MHz": {"HSE06": -56.6, "DD-PBE0": -55.8, "r²SCAN": -79.6, "PBEsol": -31.2}, "core's_part_of_a_in_HSE06_MHz": 96.2, "axial_b_MHz": {"HSE06": 58.3, "DD-PBE0": 58.3, "r²SCAN": 55.4, "PBEsol": 50.3}, "principal_values_in_HSE06_MHz": [-115, -114, 59.9], "axis_of_b_in_HSE06": "-0.19 0.19 0.96", "quadrupole_coupling_eQVzz/h_MHz": {"HSE06": -7.66, "DD-PBE0": -7.64, "r²SCAN": -8.64, "PBEsol": -9.0}, "η_in_HSE06": 0.45}, {"nucleus": "¹⁷O", "count": 1, "place_Å": "0.16 -0.16 -1.97", "from_the_nearest_atom_with_the_most_spin_Å": 1.23, "neighbours": "1 O at 1.23 Å and 2 Ge at 2.13 to 2.17 Å", "spin_on_each_atom": {"HSE06": 0.489, "DD-PBE0": 0.489, "r²SCAN": 0.468, "PBEsol": 0.465}, "spin_in_its_sphere_in_HSE06": {"s": 0.007, "p": 0.383}, "isotropic_a_MHz": {"HSE06": -21.2, "DD-PBE0": -20.9, "r²SCAN": -28.6, "PBEsol": -7.7}, "core's_part_of_a_in_HSE06_MHz": 36.1, "axial_b_MHz": {"HSE06": 23.3, "DD-PBE0": 23.3, "r²SCAN": 22.1, "PBEsol": 20.7}, "principal_values_in_HSE06_MHz": [-54.0, -35.1, 25.5], "axis_of_b_in_HSE06": "-0.19 0.19 0.96", "quadrupole_coupling_eQVzz/h_MHz": {"HSE06": -12.3, "DD-PBE0": -12.3, "r²SCAN": -12.3, "PBEsol": -11.4}, "η_in_HSE06": 0.53}, {"nucleus": "¹⁷O", "count": 2, "place_Å": "-2.17 -0.69 -0.63", "from_the_nearest_atom_with_the_most_spin_Å": 2.21, "neighbours": "2 Ge at 1.78 Å", "spin_on_each_atom": {"HSE06": 0.084, "DD-PBE0": 0.083, "r²SCAN": 0.103, "PBEsol": 0.111}, "spin_in_its_sphere_in_HSE06": {"s": 0.007, "p": 0.071}, "isotropic_a_MHz": {"HSE06": -27.3, "DD-PBE0": -27.3, "r²SCAN": -31.5, "PBEsol": -29.7}, "core's_part_of_a_in_HSE06_MHz": 5.49, "axial_b_MHz": {"HSE06": -6.74, "DD-PBE0": -6.72, "r²SCAN": -7.84, "PBEsol": -7.72}, "principal_values_in_HSE06_MHz": [-40.8, -21.1, -20.0], "axis_of_b_in_HSE06": "0.92 0.40 0.00", "quadrupole_coupling_eQVzz/h_MHz": {"HSE06": 6.85, "DD-PBE0": 6.85, "r²SCAN": 6.81, "PBEsol": 6.79}, "η_in_HSE06": 0.88}, {"nucleus": "⁷³Ge", "count": 1, "place_Å": "-0.88 0.88 -3.57", "from_the_nearest_atom_with_the_most_spin_Å": 2.96, "neighbours": "6 O at 1.73 to 2.17 Å", "spin_on_each_atom": {"HSE06": 0.006, "DD-PBE0": 0.006, "r²SCAN": 0.006, "PBEsol": 0.009}, "spin_in_its_sphere_in_HSE06": {"s": -0.003, "p": 0.003, "d": 0.005}, "isotropic_a_MHz": {"HSE06": 5.99, "DD-PBE0": 5.99, "r²SCAN": 5.72, "PBEsol": 4.31}, "axial_b_MHz": {"HSE06": -0.4, "DD-PBE0": -0.4, "r²SCAN": -0.41, "PBEsol": -0.46}, "principal_values_in_HSE06_MHz": [6.46, 6.32, 5.19], "axis_of_b_in_HSE06": "-0.58 0.58 -0.57", "quadrupole_coupling_eQVzz/h_MHz": {"HSE06": 55.3, "DD-PBE0": 55.3, "r²SCAN": 51.3, "PBEsol": 48.7}, "η_in_HSE06": 0.4}, {"nucleus": "¹⁷O", "count": 2, "place_Å": "0.64 -2.33 -3.45", "from_the_nearest_atom_with_the_most_spin_Å": 3.7, "neighbours": "3 Ge at 1.85 to 1.94 Å", "spin_on_each_atom": {"HSE06": 0.012, "DD-PBE0": 0.012, "r²SCAN": 0.015, "PBEsol": 0.018}, "spin_in_its_sphere_in_HSE06": {"s": 0.001, "p": 0.01}, "isotropic_a_MHz": {"HSE06": -1.95, "DD-PBE0": -1.94, "r²SCAN": -2.57, "PBEsol": -2.41}, "core's_part_of_a_in_HSE06_MHz": 0.87, "axial_b_MHz": {"HSE06": -1.32, "DD-PBE0": -1.32, "r²SCAN": -1.51, "PBEsol": -1.66}, "principal_values_in_HSE06_MHz": [-4.6, -0.65, -0.6], "axis_of_b_in_HSE06": "-0.17 0.72 0.67", "quadrupole_coupling_eQVzz/h_MHz": {"HSE06": 7.79, "DD-PBE0": 7.78, "r²SCAN": 7.58, "PBEsol": 7.52}, "η_in_HSE06": 0.19}, {"nucleus": "¹⁷O", "count": 1, "place_Å": "-1.60 1.60 -2.16", "from_the_nearest_atom_with_the_most_spin_Å": 2.49, "neighbours": "2 Ge at 1.73 to 1.77 Å", "spin_on_each_atom": {"HSE06": 0.021, "DD-PBE0": 0.021, "r²SCAN": 0.028, "PBEsol": 0.034}, "spin_in_its_sphere_in_HSE06": {"p": 0.019}, "isotropic_a_MHz": {"HSE06": 1.8, "DD-PBE0": 1.83, "r²SCAN": 0.39, "PBEsol": 0.81}, "core's_part_of_a_in_HSE06_MHz": 1.61, "axial_b_MHz": {"HSE06": -1.93, "DD-PBE0": -1.92, "r²SCAN": -2.38, "PBEsol": -2.59}, "principal_values_in_HSE06_MHz": [4.13, 3.33, -2.05], "axis_of_b_in_HSE06": "0.03 -0.03 1.00", "quadrupole_coupling_eQVzz/h_MHz": {"HSE06": -8.51, "DD-PBE0": -8.51, "r²SCAN": -8.23, "PBEsol": -8.12}, "η_in_HSE06": 0.58}, {"nucleus": "¹⁷O", "count": 2, "place_Å": "-3.85 -2.38 -0.63", "from_the_nearest_atom_with_the_most_spin_Å": 4.49, "neighbours": "3 Ge at 1.83 to 1.90 Å", "spin_on_each_atom": {"HSE06": 0.008, "DD-PBE0": 0.007, "r²SCAN": 0.011, "PBEsol": 0.013}, "spin_in_its_sphere_in_HSE06": {"s": 0.001, "p": 0.006}, "isotropic_a_MHz": {"HSE06": -2.43, "DD-PBE0": -2.44, "r²SCAN": -3.64, "PBEsol": -4.18}, "core's_part_of_a_in_HSE06_MHz": 0.51, "axial_b_MHz": {"HSE06": -0.76, "DD-PBE0": -0.75, "r²SCAN": -1.04, "PBEsol": -1.17}, "principal_values_in_HSE06_MHz": [-3.95, -1.69, -1.65], "axis_of_b_in_HSE06": "0.65 0.76 0.00", "quadrupole_coupling_eQVzz/h_MHz": {"HSE06": 7.5, "DD-PBE0": 7.48, "r²SCAN": 7.36, "PBEsol": 7.37}, "η_in_HSE06": 0.16}, {"nucleus": "⁷³Ge", "count": 1, "place_Å": "1.67 -1.67 -2.06", "from_the_nearest_atom_with_the_most_spin_Å": 2.83, "neighbours": "6 O at 1.78 to 2.13 Å", "spin_on_each_atom": {"HSE06": 0.011, "DD-PBE0": 0.011, "r²SCAN": 0.011, "PBEsol": 0.015}, "spin_in_its_sphere_in_HSE06": {"p": 0.004, "d": 0.005}, "isotropic_a_MHz": {"HSE06": 0.52, "DD-PBE0": 0.52, "r²SCAN": -0.77, "PBEsol": -2.8}, "axial_b_MHz": {"HSE06": -0.55, "DD-PBE0": -0.55, "r²SCAN": -0.56, "PBEsol": -0.61}, "principal_values_in_HSE06_MHz": [1.1, 1.04, -0.57], "axis_of_b_in_HSE06": "0.70 -0.70 -0.14", "quadrupole_coupling_eQVzz/h_MHz": {"HSE06": 20.1, "DD-PBE0": 20.1, "r²SCAN": 18.3, "PBEsol": 17.1}, "η_in_HSE06": 0.97}], "zero_field_splitting": {"about": "It's for H = D(Sz² − S(S+1)/3) + E(Sx² − Sy²), and has only the electrons' magnetic dipole interaction, in one spin-polarised determinant. That leaves out spin–orbit coupling, which matters beside heavier atoms, or where two spins share one atom or a diatomic. It isn't corrected for spin contamination, which can change it by tens of per cent. A D or an E under about 150 MHz can be wholly the supercell's, and where E is near D/3, D's sign means little. Unless symmetry makes it zero, a small E beside a large D is rough, and is given only as a bound. It missed its check against 8 measured centres in diamond, SiC and h-BN: HSE06's median error in D's size was 42%, with 6 too large, and PBEsol's was 23%.", "D_MHz": {"HSE06": 57506, "DD-PBE0": 57559, "r²SCAN": 52927, "PBEsol": 43170}, "size_of_E_MHz": {"HSE06": "under 790", "DD-PBE0": "under 790", "r²SCAN": "under 550", "PBEsol": "under 330"}, "axis_in_HSE06": "-0.19 0.19 0.96"}, "agreement_between_methods": {"about": "Each is against HSE06. The overlap is 1 − Σ|s − s′|/Σ(|s| + |s′|) over all atoms, and is 1 where their spins are the same. The counts and the mean are over the shells above that have a principal value of 5 MHz or more in HSE06, and the mean is of the changes' sizes, in the principal value whose axis lies nearest to that of HSE06's largest. DD-PBE0 has nearly HSE06's share of exact exchange in this host, so their agreement is little test.", "DD-PBE0": {"overlap_of_the_atoms'_spins": 1.0, "shells_with_the_same_sign_of_a": "4 of 4", "same_strongest_shell": true, "mean_change_in_the_largest_principal_value_percent": 0}, "r²SCAN": {"overlap_of_the_atoms'_spins": 0.96, "shells_with_the_same_sign_of_a": "4 of 4", "same_strongest_shell": true, "mean_change_in_the_largest_principal_value_percent": 12}, "PBEsol": {"overlap_of_the_atoms'_spins": 0.92, "shells_with_the_same_sign_of_a": "4 of 4", "same_strongest_shell": true, "mean_change_in_the_largest_principal_value_percent": 24}}, "host_crystal": {"space_group": "P4_2/mnm", "primitive_cell_Å": ["0.0000 0.0000 2.8701", "4.4116 0.0000 0.0000", "0.0000 4.4116 0.0000"], "supercell_matrix": [[3, 0, 2], [-3, 2, 0], [-3, 0, 2]], "nearest_image_Å": 12.3}, "run_times": ["a rough start in PBEsol or PBEsol+U, an HSE06 relaxation, and the couplings in HSE06 and then in the three other methods, in VASP (143 atoms): 10,328 s on 16 vCPUs (AMD EPYC).", "a rough start in PBEsol or PBEsol+U and an HSE06 relaxation of the other state, in VASP (143 atoms): 4,686 s on 16 vCPUs (Intel Xeon)."]}